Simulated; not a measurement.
{"formula": "CaCd2Br6", "space_group": "C2/m", "property": "spin–orbit splittings at the band edges", "method": {"name": "r²SCAN with spin–orbit coupling", "program": "dft", "known_error": "In our tests on 11 semiconductors with no atom heavier than tellurium, r²SCAN's split-off energies were typically 5% under the measured ones (in Carrier and Wei, arXiv:cond-mat/0403409), while its gaps are usually too narrow, and its spin splittings have had only one test against measurement (Sakano et al., arXiv:1205.3005)."}, "notes": ["The bands, and so the gap, were made self-consistent with spin–orbit coupling, with no atom moved.", "The crystal has an inversion, which with time reversal keeps every level twofold, so no band's spins are split.", "Coordinates of k are in the reciprocal axes of the conventional cell.", "The remaining notes are on the crystal's structure and ground state.", "The gap of a halide in r²SCAN+rVV10 is typically 25 to 35% too narrow, by our tests."], "structure": {"cell": {"a": 17.137, "b": 4.059, "c": 7.869, "beta": 100.58}, "sites": [["Ca", "2a", 0, 0, 0], ["Cd", "4i", 0.3317, 0, 0.6635], ["Br", "4i", 0.1713, 0, 0.0936], ["Br", "4i", 0.1672, 0, 0.5804], ["Br", "4i", 0.4973, 0, 0.7414]], "relaxed_in": "r²SCAN+rVV10", "starting_structure": "a calculated one from the Alexandria database"}, "values": {"r²SCAN_gap_without_the_coupling_eV": 3.6, "r²SCAN_gap_with_the_coupling_eV": 3.55, "valence_top_at": "near k = (1, 0.36, 0)", "conduction_bottom_at": "Γ", "valence_spin_splitting_meV": 0, "valence_spin_splitting_coefficient_α_eV_Å": 0, "conduction_spin_splitting_meV": 0, "conduction_spin_splitting_coefficient_α_eV_Å": 0}, "ground_state": {"method": "r²SCAN+rVV10", "program": "dft", "energy_above_hull_meV_per_atom": 9, "magnetic_order": "none"}, "notes_on_the_results": {"notes": ["Without the coupling, neither edge is a threefold level that lies clear of the other bands, so no split-off energy is given."]}, "run_times": {"this_property": ["r²SCAN single point, 2 runs (9 atoms): 7 s (36 k-points) and 39 s (162 k-points) on 4 vCPUs (Intel Xeon).", "r²SCAN single point with band energies, 4 runs (9 atoms, 36 k-points): from 11 s (bands at 15 k-points) to 29 s (bands at 49 k-points) on 4 vCPUs, summing to 77 s.", "r²SCAN+SOC single point with band energies (9 atoms, 36 k-points, with a search for the band edges over many further k-points): 10 s on 16 vCPUs (AMD EPYC).", "Together these used 11 vCPU-minutes."]}}